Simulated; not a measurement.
{"formula": "PbThTe3", "space_group": "P2_1/m", "property": "refractive index and optical absorption", "method": {"name": "r²SCAN+rVV10 by independent particles, moved to HSE06's gap, without excitons, local fields, phonons or spin–orbit coupling", "program": "dft", "known_error": "In our tests on 54 crystals with direct gaps over 1.2 eV, it missed the refractive index measured below the gap by 3% on average, while Abbe numbers were about a quarter too high, and absorption near the edge was often only half the measured."}, "notes": ["If p, d or f levels of Pb and Te form a band edge, spin–orbit coupling mixes them, which can brighten a weak or forbidden transition, though not one that parity forbids, and can shrink the spread between polarisations.", "The onsets share the error of HSE06's gap. In our tests on 56 compounds of Tl, Pb or Bi, HSE06 without spin–orbit coupling missed the measured gap by 0.5 eV on average, and was usually too wide.", "The remaining notes are on the crystal's structure and ground state.", "The ground state's two gaps alone don't show whether spin–orbit coupling has inverted the bands.", "Without spin–orbit coupling, the gap in r²SCAN+rVV10 of a compound of Pb, Bi or Po can be far wider than the real one, as it is in PbTe and Bi₂Te₃.", "With spin–orbit coupling a gap in r²SCAN+rVV10 is usually too narrow, unless the bands are inverted, so it needn't be nearer the real one than the gap without."], "caution": "Some of these results are doubtful; see the notes after them.", "structure": {"cell": {"a": 8.766, "b": 4.384, "c": 9.622, "beta": 111.15}, "sites": [["Pb", "2e", 0.0528, 0.25, 0.2942], ["Th", "2e", 0.5168, 0.25, 0.24], ["Te", "2e", 0.1889, 0.25, 0.6398], ["Te", "2e", 0.6557, 0.25, 0.6098], ["Te", "2e", 0.6884, 0.25, 0.9924]], "relaxed_in": "r²SCAN+rVV10", "starting_structure": "a calculated one from the Alexandria database"}, "values": {"refractive_index_at_long_wavelengths": 3.63, "electronic_permittivity": 13.2, "refractive_index_at_589_nm": 4.76, "refractive_index_at_589_nm_by_polarisation": {"at 30° from c": 4.51, "at 51° from a": 4.86, "along b": 4.9}, "birefringence_at_long_wavelengths": 0.245, "birefringence_at_589_nm": 0.397, "abbe_number": null, "onset_of_direct_absorption_at_1_per_μm_eV": 1.29, "onset_above_band_gap_eV": 0.17, "onset_of_direct_absorption_at_10_per_μm_eV": 2.04, "direct_absorption_at_589_nm_per_μm": 12, "efficiency_of_an_ideal_solar_cell_0.5_μm_thick_by_direct_absorption_percent": 28.5}, "ground_state": {"method": "r²SCAN+rVV10", "program": "dft", "energy_above_hull_meV_per_atom": 19, "magnetic_order": "none"}, "notes_on_the_results": {"notes": ["Every transition is moved up by 0.22 eV, which makes the least direct gap 1.14 eV, as in HSE06. That is also its band gap, to within 0.02 eV.", "The transition across r²SCAN+rVV10's least direct gap, at Γ, is forbidden or nearly so: its Kane energy 2|p|²/m is under 0.01 eV. The first transition at that point whose mean Kane energy is 1 eV or more lies 0.91 eV higher.", "Some polarisation reaches 1 per μm at 1.21 eV, and at 1.52 eV all of them do, a spread of 0.31 eV. The first polarisation lies at 38° from a and the last along b, 90° apart.", "Up to 8 eV, the mean ε₂, smoothed by 0.1 eV, has a peak of 21 at 3.3 eV.", "Light of 589 nm lies above the direct gap, so the index there is the real part of a complex one, which we haven't tested and which can change fast with the wavelength. The mean index rises by 0.4099 from 656 to 486 nm, for an Abbe number of 9.2, which doesn't count, since the crystal absorbs at or near those wavelengths.", "Sunlight (AM1.5G) offers 43.6 mA/cm² above the band gap of 1.12 eV, of which a film 500 nm thick on a mirror, with no reflection at its front, absorbs 37.4. With only the radiative loss of a perfect absorber with that gap, a film's efficiency would be 28.5%.", "Spin–orbit coupling, which is left out, narrows the least direct gap by 0.16 eV, and may move the onsets by as much."]}, "run_times": {"this_property": ["HSE06 single point with band energies (10 atoms, 48 k-points, bands at 4 k-points): 33 s on 16 vCPUs (Intel Xeon).", "r²SCAN+rVV10 single point with independent-particle optics (10 atoms, 100 k-points, 50-point k-mesh for the optics, 158 bands, k·p interpolation between the k-points): 1.9 min on 4 vCPUs (Intel Xeon).", "r²SCAN+rVV10 single point with independent-particle optics (10 atoms, 100 k-points, 1 k-point for the optics, 42 empty bands): 58 s on 4 vCPUs (Intel Xeon).", "Together these used 20 vCPU-minutes."]}}